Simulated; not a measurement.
{"formula": "NiMn2Ti3(PO4)6", "space_group": "R3", "property": "band gap and magnetic moments under pressure", "method": {"name": "r²SCAN+U (U = 2.4 eV on Ni, 1.7 eV on Mn and 1.4 eV on Ti), from cells of slightly less and more volume with the shape and atoms relaxed, at 0 K", "program": "dft", "known_error": "In our tests of r²SCAN on nine mostly stiff crystals without moments, the gap's dE/d ln V was on average 1.0 eV from the measured one and its dE/dP 7 meV per GPa, though a soft crystal's error per GPa can be many times that, and those tests say nothing of a magnet's slopes."}, "notes": ["The remaining notes are on the crystal's structure and ground state.", "In our tests on oxides, the gap in r²SCAN with a U missed measured ones by 0.5 eV on average, and was about as often too wide as too narrow.", "r²SCAN+U can choose the wrong magnetic order, or give one to a crystal that really has none."], "caution": "The crystal's structure or ground state is in some doubt; see the notes after the results.", "values": {"gap_slope_with_pressure_meV_per_GPa": -25.7, "gap_slope_with_log_volume_eV": 3.36, "least_direct_gap_slope_with_log_volume_eV": 3.38, "log_moment_slope_with_log_volume": 0.0, "hydrostatic_bulk_modulus_GPa": 131}, "structure": {"cell": {"a": 8.566, "c": 20.934}, "sites": [["Ni", "3a", 0, 0, 0.0019], ["Mn", "3a", 0, 0, 0.1403], ["Mn", "3a", 0, 0, 0.6426], ["Ti", "3a", 0, 0, 0.2872], ["Ti", "3a", 0, 0, 0.4977], ["Ti", "3a", 0, 0, 0.7906], ["P", "9b", 0.0003, 0.2932, 0.8961], ["P", "9b", 0.0028, 0.7085, 0.3935], ["O", "9b", -0.0006, 0.1879, 0.8355], ["O", "9b", 0.0035, 0.8117, 0.3331], ["O", "9b", 0.0224, 0.8256, 0.4518], ["O", "9b", 0.0048, 0.1771, 0.5616], ["O", "9b", 0.0292, 0.8339, 0.069], ["O", "9b", 0.1362, 0.4587, 0.6231], ["O", "9b", 0.1736, 0.4804, 0.8888], ["O", "9b", 0.1709, 0.6868, 0.3884]], "relaxed_in": "r²SCAN+U (U = 2.4 eV on Ni, 1.7 eV on Mn and 1.4 eV on Ti)", "starting_structure": "a calculated one from the Materials Project"}, "ground_state": {"method": "r²SCAN+U", "program": "dft", "energy_above_hull_meV_per_atom": 12, "band_gap_eV": 2.53, "magnetic_order": "ferromagnetic", "kind_of_order_is_decided_in_this_method": false}, "notes_on_the_results": {"notes": ["With 2% less and more volume (steps of 0.02 in ln V), and the shape and atoms relaxed, in the same magnetic order, the pressure changes by +2.65 and −2.57 GPa, which is a bulk modulus of 131 GPa. Each 1% of volume changes a by 0.31% and c by 0.38%.", "The r²SCAN+U gap changes by −70 meV when squeezed and by +65 meV when stretched, so dE/d ln V is 3.36 eV and dE/dP is −25.7 meV per GPa.", "The least direct gap changes by −71 meV when squeezed and by +64 meV when stretched, so its dE/d ln V is 3.38 eV and its dE/dP is −25.9 meV per GPa.", "The integral of the spin density's size, which is 0.34 μB per atom, changes by 0.00% when squeezed and by 0.00% when stretched, so d ln m/d ln V is 0.00. The net moment doesn't change.", "The remaining notes are on the crystal's structure and ground state.", "The magnetic order is undecided, since the lowest states are too close to rank with confidence."]}, "run_times": {"this_property": ["r²SCAN+U relaxation in a fixed cell, 7 runs (36 atoms, 98 k-points, spin-polarised): from 53 s (2 steps) to 2.3 min (7 steps) on 16 vCPUs (AMD EPYC), summing to 11 min.", "r²SCAN+U single point with band energies, 3 runs (36 atoms, 98 k-points, bands at 34 k-points, spin-polarised): 50 to 53 s each on 16 vCPUs (AMD EPYC), summing to 2.5 min.", "Together these used 3.6 vCPU-hours."]}}